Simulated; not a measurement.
{"formula": "Tl6SI4", "space_group": "P4/mnc", "property": "relaxed structure and ground state", "method": {"name": "rev-vdW-DF2", "program": "VASP 6.6.1", "in_general": "The crystal is relaxed with density functional theory in VASP, a plane-wave PAW code, using rev-vdW-DF2, a nonlocal van der Waals functional, with spin. DFT starts from a learned potential's guess (PET-MAD or PET-OMat) where that lies near the starting structure, and from the starting structure too where the guess goes far. A few collinear magnetic orders are tried wherever a moment survives, and the relaxation keeps the starting symmetry unless such an order lowers it. All this is at 0 K, for perfectly ordered crystals, without zero-point energy, spin–orbit coupling or a Hubbard U. VASP gives the energies, forces and stresses, and our own optimiser moves the atoms and the cell, with the stress corrected for the finite cutoff.", "caveats": ["Spin–orbit coupling, which is left out, may narrow this gap. In our tests on 202 insulators with thallium, pooled over methods from PBE and r²SCAN to hybrids and G₀W₀, it took 0.15 eV off the gap in the median, and up to 1.0."]}, "values": {"volume_Å3_per_atom": 37.23, "density_g_per_cm3": 7.16, "formation_energy_eV_per_atom": -0.582, "band_gap_eV": 1.51, "least_direct_gap_eV": 1.51, "magnetic_order": "none"}, "structure": {"cell": {"a": 9.202, "c": 9.674}, "sites": [["Tl", "4e", 0, 0, 0.2998], ["Tl", "8h", 0.1084, 0.3092, 0], ["S", "2a", 0, 0, 0], ["I", "8g", 0.1622, 0.6622, 0.25]], "relaxed_in": "rev-vdW-DF2", "starting_structure": "a measured one from the Crystallography Open Database", "before_relaxation": {"space_group": "P4/mnc", "cell": {"a": 9.176, "c": 9.588}, "sites": [["Tl", "4e", 0, 0, 0.2984], ["Tl", "8h", 0.1076, 0.3101, 0], ["S", "2a", 0, 0, 0], ["I", "8g", 0.1623, 0.6623, 0.25]]}}, "measured": ["Measured at an unlisted temperature: a = 9.176 Å and c = 9.588 Å (Nguyen et al., Chemistry of Materials, 2013; COD 4001792). The relaxed volume is 1.5% larger. In the measured cell, the relaxed fractional coordinates put every atom within 0.02 Å of its measured place."], "notes_on_the_results": {"notes": ["Relaxed Tl₆SI₄: space group P4/mnc, 22 atoms in the primitive cell, 37.23 Å³ per atom, 7.16 g/cm³", "Neighbours: Tl1 has 1 S at 2.90 Å and 4 I at 3.48 Å. Tl2 has 1 S at 3.01 Å, 6 I (4 at 3.48 and 2 at 4.08 Å) and 1 Tl at 4.04 Å. S has 6 Tl (2 at 2.90 and 4 at 3.01 Å). I has 8 Tl (6 at 3.48 and 2 at 4.08 Å). The shortest Tl–Tl distance is 3.87 Å.", "Formation energy: −0.582 eV per atom, from hcp Tl (space group P6_3/mmc), orthorhombic S₈ (space group Fddd) and solid I₂ (space group Cmce).", "Magnetism: no moments survive from a start with parallel spins.", "Band gap (rev-vdW-DF2): 1.51 eV, direct, at Γ. Spin–orbit coupling, which is left out, may narrow this gap. In our tests on 202 insulators with thallium, pooled over methods from PBE and r²SCAN to hybrids and G₀W₀, it took 0.15 eV off the gap in the median, and up to 1.0."]}, "run_times": {"this_calculation": ["VASP, rev-vdW-DF2 single point (22 atoms, 8 k-points, spin-polarised, light settings): 2.6 min on 32 vCPUs (AMD EPYC).", "The learned potential PET-OMat, finite-difference Hessian to precondition DFT's relaxation, 2 runs (22 atoms): 12 s each on 4 vCPUs (AMD EPYC).", "VASP, rev-vdW-DF2 relaxation, 2 runs (22 atoms): 6.6 min (8 k-points, 4 steps) and 8.2 min (36 k-points, 3 steps) on 32 vCPUs (AMD EPYC).", "VASP, rev-vdW-DF2 single point with band energies (22 atoms, 3×3×3 k-mesh, bands at 57 k-points): 8.2 min on 32 vCPUs (AMD EPYC).", "Together these used 14 vCPU-hours."]}}